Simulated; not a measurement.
{"formula": "Ca3Fe2W2O12", "space_group": "Pm", "property": "electronic permittivity and Born charges", "method": {"name": "HSE06 perturbation theory, with the ions held, on the structure from r²SCAN+U (U = 2.5 eV on Fe and 3 eV on W), in its magnetic order", "program": "dft", "known_error": "In our tests of HSE06 on 15 magnetic insulators, beside four in which it gave no value or didn't finish, the electronic permittivity was typically 6% from the measured one, and no crystal's mean error was much over 10%, except in two compounds of Eu, whose values were 20 and 51% too high."}, "notes": ["The indices and the reflectance, at normal incidence, hold well below the gap and above the vibrations, and the polarisability is by Clausius and Mossotti's relation. A single permittivity is a mean over directions, and the single index and the reflectance follow from the mean electronic permittivity. The principal indices are listed lowest first, and the birefringence is their spread.", "Tensors have x along a and y in the plane of a and b, and a Born tensor is that of the atom at its site's listed position, with a row for each direction of the field. An element's sites are numbered in the structure's order.", "The values leave out spin–orbit coupling.", "The remaining notes are on the crystal's structure and ground state.", "In our tests on oxides, the gap in r²SCAN with a U missed measured ones by 0.5 eV on average, and was about as often too wide as too narrow.", "r²SCAN+U can choose the wrong magnetic order, or give one to a crystal that really has none."], "caution": "Some of these results are doubtful; see the notes after them.", "values": {"electronic_permittivity": 4.91, "refractive_index": 2.22, "principal_refractive_indices": [2.212, 2.215, 2.22], "birefringence": 0.008, "reflectance_below_the_gap": 0.143, "electronic_polarisability_Å3_per_formula_unit": 30.7, "electronic_permittivity_tensor": [[4.9, 0, 0], [0, 4.93, 0], [0, 0, 4.89]], "born_charges_e": [{"site": "Ca1", "mean": 2.48, "tensor": [[2.47, 0, 0.2], [0, 2.39, 0], [-0.06, 0, 2.59]]}, {"site": "Ca2", "mean": 2.39, "tensor": [[2.51, 0, -0.01], [0, 2.4, 0], [-0.06, 0, 2.27]]}, {"site": "Ca3", "mean": 2.44, "tensor": [[2.55, 0, 0.06], [0, 2.52, 0], [0.01, 0, 2.24]]}, {"site": "Fe1", "mean": 5.03, "tensor": [[5.24, 0, -0.75], [0, 4.85, 0], [0.61, 0, 5.0]]}, {"site": "Fe2", "mean": 5.06, "tensor": [[4.87, 0, -0.78], [0, 5.3, 0], [0.62, 0, 5.01]]}, {"site": "W1", "mean": 8.43, "tensor": [[9.12, 0, 0.71], [0, 7.91, 0], [-0.67, 0, 8.28]]}, {"site": "W2", "mean": 8.26, "tensor": [[7.62, 0, 0.83], [0, 8.96, 0], [-0.64, 0, 8.2]]}, {"site": "O1", "mean": -2.84, "tensor": [[-2.05, 0, 0.55], [0, -1.19, 0], [0.65, 0, -5.28]]}, {"site": "O2", "mean": -2.86, "tensor": [[-2.12, 0, 0.28], [0, -1.75, 0], [0.34, 0, -4.69]]}, {"site": "O3", "mean": -2.73, "tensor": [[-1.23, 0, 0.24], [0, -1.64, 0], [0.37, 0, -5.32]]}, {"site": "O4", "mean": -2.85, "tensor": [[-2.07, 0, 0.35], [0, -1.86, 0], [0.31, 0, -4.63]]}, {"site": "O5", "mean": -2.86, "tensor": [[-3.3, 1.57, -0.39], [1.6, -3.49, 0.28], [-0.29, 0.17, -1.79]]}, {"site": "O6", "mean": -2.87, "tensor": [[-3.48, 1.61, -0.31], [1.63, -3.35, 0.42], [-0.18, 0.26, -1.76]]}, {"site": "O7", "mean": -2.86, "tensor": [[-3.59, -1.7, -0.2], [-1.96, -3.35, 0.05], [-0.31, 0.02, -1.65]]}, {"site": "O8", "mean": -2.83, "tensor": [[-3.09, -1.75, 0.05], [-1.8, -3.75, -0.21], [0.05, -0.23, -1.64]]}]}, "structure": {"cell": {"a": 5.443, "b": 5.454, "c": 7.653, "beta": 90.16}, "sites": [["Ca", "1a", 0, 0, 0], ["Ca", "1a", 0.0213, 0, 0.4993], ["Ca", "1b", 0.5023, 0.5, 0.5037], ["Fe", "1a", 0.512, 0, 0.2527], ["Fe", "1b", 0.0151, 0.5, 0.7502], ["W", "1a", 0.5166, 0, 0.7613], ["W", "1b", 0.0151, 0.5, 0.2412], ["O", "1a", 0.4263, 0, 0.9959], ["O", "1a", 0.5966, 0, 0.5086], ["O", "1b", 0.0936, 0.5, 0.0087], ["O", "1b", 0.9277, 0.5, 0.4971], ["O", "2c", 0.2618, 0.2554, 0.3051], ["O", "2c", 0.2706, 0.242, 0.7018], ["O", "2c", 0.7675, 0.2366, 0.7911], ["O", "2c", 0.7886, 0.2424, 0.2167]], "relaxed_in": "r²SCAN+U (U = 2.5 eV on Fe and 3 eV on W)", "starting_structure": "a calculated one from the Alexandria database"}, "ground_state": {"method": "r²SCAN+U", "program": "dft", "energy_above_hull_meV_per_atom": 70, "magnetic_order": "antiferromagnetic"}, "notes_on_the_results": {"notes": ["The structure's stability wasn't tested in HSE06. In r²SCAN+U a vibration at Γ is imaginary, at 107i cm⁻¹.", "The remaining notes are on the crystal's structure and ground state.", "Learned potentials relaxed some other structures of this formula and put them higher, and DFT didn't calculate them, so one may still be lower."]}, "run_times": {"this_property": ["HSE06 single point (38 atoms, 12 k-points, spin-polarised): 54 s on 16 vCPUs (AMD EPYC).", "HSE06 DFPT permittivity and Born charges with their ground state (38 atoms, 12 k-points, further k-points of its own for the field's response, spin-polarised): 18 min on 32 vCPUs (Intel Xeon).", "Together these used 9.8 vCPU-hours."]}}